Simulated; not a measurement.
{"formula": "ScGa2Al3", "space_group": "C2/c", "property": "plasma frequency and Fermi velocity", "method": {"name": "r²SCAN", "program": "The DFT code and BoltzTraP2 26.3.1", "known_error": "In our tests on 28 metals, its plasma frequencies missed the measured ones by 13% in the median and were mostly too high, most of all in the magnets Fe and FeSn, at 1.7 and 2.6 times the measured."}, "notes": ["BoltzTraP2 interpolated the bands from 2114 irreducible k-points. The sums over the Fermi surface are at 300 K, without spin–orbit coupling. The plasma frequency is Drude's, unscreened. All electrons are taken to have one mean free path λ, which isn't calculated. Correlations that make electrons heavier are left out."], "structure": {"cell": {"a": 5.689, "b": 9.18, "c": 7.792, "beta": 90.55}, "sites": [["Sc", "4e", 0, 0.1175, 0.25], ["Ga", "8f", 0.2473, 0.3728, 0.4185], ["Al", "4e", 0, 0.6164, 0.25], ["Al", "8f", 0.2395, 0.3726, 0.0854]], "relaxed_in": "r²SCAN", "starting_structure": "a calculated one from the Alexandria database"}, "values": {"plasma_frequency_eV": 5.63, "rms_fermi_velocity_1e5_m_per_s": 7.36, "resistivity_times_mean_free_path_1e-16_ohm_m2": 12.4, "lowest_plasma_frequency_eV": 5.08, "highest_plasma_frequency_eV": 6.33, "resistivity_times_mean_free_path_along_best_axis_1e-16_ohm_m2": 10.0, "resistivity_times_mean_free_path_along_worst_axis_1e-16_ohm_m2": 14.5}, "ground_state": {"method": "r²SCAN", "program": "dft", "energy_above_hull_meV_per_atom": 71, "magnetic_order": "none"}, "notes_on_the_results": {"notes": ["The plasma frequency is 6.33 eV along b, 5.40 at 15° from the normal to the ab plane and 5.08 at 15° from a, with a root mean square of 5.63. On their own k-mesh, these sums have 0.38 states per eV and atom at the Fermi level.", "The resistivity times λ is 10.0 × 10⁻¹⁶ Ω m² along b, 13.7 at 8° from [101] and 14.5 at 26° from [10−1], with a harmonic mean of 12.4."]}, "run_times": {"this_property": ["r²SCAN single point with band energies, 7 runs (12 atoms, 240 k-points): from 11 s (bands at 113 k-points) to 34 s (bands at 2,114 k-points) on 16 vCPUs (AMD EPYC), summing to 2.4 min.", "BoltzTraP2, band interpolation and Boltzmann transport, 4 runs (12 atoms, 7 bands): from 10 s (113 irreducible k-points) to 28 s (2,114 irreducible k-points) on 4 vCPUs, summing to 63 s.", "Together these used 43 vCPU-minutes."]}}